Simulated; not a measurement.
{"formula": "FeCu4Al5", "space_group": "P4/mmm", "property": "plasma frequency and Fermi velocity", "method": {"name": "r²SCAN", "program": "The DFT code and BoltzTraP2 26.3.1", "known_error": "In our tests on 28 metals, its plasma frequencies missed the measured ones by 13% in the median and were mostly too high, most of all in the magnets Fe and FeSn, at 1.7 and 2.6 times the measured."}, "notes": ["BoltzTraP2 interpolated the bands from 1380 irreducible k-points. The sums over the Fermi surface are at 300 K, without spin–orbit coupling. The plasma frequency is Drude's, unscreened. All electrons are taken to have one mean free path λ, which isn't calculated. Correlations that make electrons heavier are left out.", "These are the figures of the magnetic order that is given, and can change much with that order.", "The remaining notes are on the crystal's structure and ground state.", "r²SCAN puts the magnetic metals Cr, Fe and Co too low in energy beside many of their compounds, so one that has been made can seem unstable, most of all where that element is among its competing phases.", "r²SCAN can give a metal moments that are too large, or that the real one lacks, and can choose the wrong order."], "values": {"plasma_frequency_eV": 5.03, "rms_fermi_velocity_1e5_m_per_s": 8.01, "resistivity_times_mean_free_path_1e-16_ohm_m2": 17.1, "lowest_plasma_frequency_eV": 2.78, "highest_plasma_frequency_eV": 5.83, "resistivity_times_mean_free_path_along_best_axis_1e-16_ohm_m2": 13.3, "resistivity_times_mean_free_path_along_worst_axis_1e-16_ohm_m2": 40.8}, "structure": {"cell": {"a": 2.94, "c": 14.63}, "sites": [["Fe", "1a", 0, 0, 0], ["Cu", "2g", 0, 0, 0.1954], ["Cu", "2g", 0, 0, 0.4002], ["Al", "1d", 0.5, 0.5, 0.5], ["Al", "2h", 0.5, 0.5, 0.0905], ["Al", "2h", 0.5, 0.5, 0.2964]], "relaxed_in": "r²SCAN", "starting_structure": "a calculated one from the Alexandria database"}, "ground_state": {"method": "r²SCAN", "program": "dft", "energy_above_hull_meV_per_atom": 35, "magnetic_order": "antiferromagnetic"}, "notes_on_the_results": {"notes": ["The plasma frequency is 5.83 eV in the ab plane and 2.78 along c, with a root mean square of 5.03. On their own k-mesh, these sums have 0.19 states per eV and atom at the Fermi level.", "The resistivity times λ is 13.3 × 10⁻¹⁶ Ω m² in the ab plane and 40.8 along c, with a harmonic mean of 17.1."]}, "run_times": {"this_property": ["r²SCAN single point with band energies, 13 runs (20 atoms, 400 k-points, spin-polarised): from 27 s (bands at 40 k-points) to 77 s (bands at 320 k-points) on 16 vCPUs (AMD EPYC), summing to 12 min.", "BoltzTraP2, band interpolation and Boltzmann transport, 5 runs (20 atoms, 18 bands): from 9 s (40 irreducible k-points) to 30 s (1,380 irreducible k-points) on 4 vCPUs (Intel Xeon), summing to 72 s.", "Together these used 3.3 vCPU-hours."]}}